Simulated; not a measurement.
{"formula": "AgCuRhO4", "space_group": "Imma", "property": "band gap", "method": {"name": "HSE06, without phonons or spin–orbit coupling", "program": "dft", "known_error": "In our tests HSE06 and r²SCAN disagreed on which magnets are half-metals, as on Co₂MnSi and Co₂FeSi, and we have no test of one spin's gap against measurement."}, "notes": ["HSE06 exaggerates a metal's splitting of the spins, and can make a half-metal of one that really has no such gap, or no moments.", "The calculation keeps the crystal's symmetry, so it could miss a gap that needs orbitals or charges to order, or atoms to pair.", "Spin–orbit coupling, which is left out, can open a gap in a partly filled 4d or 5d shell.", "An atomic sphere holds only a third to three quarters of a 4d or 5d ion's spin.", "The remaining notes are on the crystal's structure and ground state.", "r²SCAN binds monovalent Cu in oxides too weakly against divalent Cu and the metal, by about 0.1 eV for each Cu atom in our test against measurement. So it makes Cu₂O unstable against CuO and Cu, though the real one is stable.", "Without a U, r²SCAN can turn an insulating oxide or halide with moments into a metal.", "r²SCAN can give a metal moments that are too large, or that the real one lacks, and can choose the wrong order."], "caution": "The crystal's structure or ground state is in some doubt; see the notes after the results.", "values": {"band_gap_eV": 0.0, "gap_of_one_spin_eV": 2.88, "sizes_of_the_largest_moments_within_atomic_spheres_μB": {"Rh": 0.6, "Cu": 0.56, "O": 0.26, "Ag": 0.19}}, "structure": {"cell": {"a": 5.61, "b": 6.13, "c": 9.664}, "sites": [["Ag", "4e", 0, 0.25, 0.6668], ["Cu", "4c", 0.25, 0.25, 0.25], ["Rh", "4a", 0, 0, 0], ["O", "8h", 0, 0.0498, 0.2063], ["O", "8i", 0.2219, 0.25, 0.9905]], "relaxed_in": "r²SCAN", "starting_structure": "a calculated one from the Alexandria database"}, "ground_state": {"method": "r²SCAN", "program": "dft", "energy_above_hull_meV_per_atom": 77, "band_gap_eV": 0.0, "magnetic_order": "ferromagnetic"}, "notes_on_the_results": {"notes": ["It is a half-metal in HSE06: the majority spin has a gap of 2.88 eV, with the Fermi level about 0.6 eV above the gap's lower edge.", "In r²SCAN it isn't a half-metal.", "The remaining notes are on the crystal's structure and ground state.", "The ground state leaves out spin–orbit coupling, which is strong on Rh, and can change or remove the moments, and with them the order and any gap."]}, "run_times": {"this_property": ["HSE06 single point with band energies, 2 runs (14 atoms, 5×5×5 k-mesh, bands at 14 k-points, spin-polarised): 68 to 94 s each on 16 vCPUs (AMD EPYC).", "PBEsol+U single point, 4 runs (14 atoms, 16 k-points, spin-polarised): 8 to 12 s each on 4 vCPUs (Intel Xeon), summing to 41 s.", "PBEsol+U search for the lowest filling of the orbitals (14 atoms, 16 k-points, spin-polarised, light settings): 24 s on 4 vCPUs (Intel Xeon).", "Together these used 48 vCPU-minutes."]}}